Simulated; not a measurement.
{"formula": "NaCuTiS3", "space_group": "Pnma", "property": "point defect", "of": {"defect": "Cu vacancy"}, "method": {"name": "r²SCAN supercell at one k-point, searched from several starting structures in PBEsol, corrected for its size, and set against HSE06's band edges", "program": "VASP 6.6.1, with our DFT code for the band edges and the permittivity, and pydefect 0.10.1 for the correction"}, "notes": ["The remaining notes are on the crystal's structure and ground state.", "r²SCAN puts Cu's and Ag's filled d levels too high, so such a compound's gap is typically 0.6 to 1.1 eV too narrow, and can close."], "caution": "Some of these results are doubtful; see the notes after them.", "structure": {"cell": {"a": 12.886, "b": 3.572, "c": 9.587}, "sites": [["Na", "4c", 0.234, 0.25, 0.0421], ["Cu", "4c", 0.4885, 0.25, 0.5947], ["Ti", "4c", 0.0116, 0.25, 0.3258], ["S", "4c", 0.0948, 0.25, 0.5653], ["S", "4c", 0.3665, 0.25, 0.761], ["S", "4c", 0.401, 0.25, 0.3728]], "relaxed_in": "r²SCAN", "starting_structure": "a calculated one from the Materials Project"}, "values": {"host_band_gap_eV": 0.96, "stable_charges": [0, -1], "further_charges_may_be_stable": true, "transition_levels": [{"charges": "0/-1", "above_valence_band_eV": 0.34, "below_conduction_band_eV": 0.62}], "formation_energy_with_fermi_level_at_valence_band_top_eV": {"0": 0.21, "-1": 0.55}, "formation_energy_with_fermi_level_in_mid_gap_eV": 0.07, "growth_for_these_energies": {"favours_the_defect": "most", "chemical_potentials_from_elements_at_0_K_eV": {"Cu": -0.7}, "in_equilibrium_with": ["elemental S", "solid NaTi₃S₆ (structure by analogy)", "solid Na₂TiS₃ (structure by analogy)"]}, "opposite_growth": {"chemical_potentials_from_elements_at_0_K_eV": {"Cu": 0.0}, "in_equilibrium_with": ["elemental Cu"], "adds_to_formation_energy_eV": 0.7}, "unpaired_electrons": {"0": 1, "-1": 0}}, "ground_state": {"method": "r²SCAN", "program": "our DFT code", "energy_above_hull_meV_per_atom": 0, "magnetic_order": "none"}, "notes_on_the_results": {"notes": ["Charges from +1 to −1 were calculated, in a supercell of 72 atoms whose images lie 9.6 Å apart. There, at one mean-value k-point, away from Γ, VASP relaxed six defect structures with PBEsol, and then, with r²SCAN, the best at each charge that the defect held. A relaxation stops, often at its first step in the second functional, once it is predicted to gain under 4 meV more in the first or 8 meV in the second, and that gain is counted. One that runs out of steps may have up to 50 meV left. The size correction (after Kumagai and Oba) uses a static permittivity of 10 to 74 by axis, from our DFT code's perturbation theory with r²SCAN. That functional gives this crystal a direct gap of only 0.29 eV, so the permittivity is a rough one, from a coarse k-mesh that avoids the points of high symmetry.", "Aligned by the mean electrostatic potential, HSE06's valence-band top lies 0.42 eV below r²SCAN's, and its conduction-band bottom 0.24 eV above r²SCAN's, whose gap is 0.29 eV with the supercell's settings. Unless it is said below, a deep level stays put while those edges move, so its depth changes by that edge's shift.", "At a charge of −1, its 4 nearest S (at first 2.24 to 2.41 Å away) move about 0.05 Å inwards, and its 2 nearest Cu (at first 2.56 Å away) move about 0.05 Å inwards. At a charge of 0, with one unpaired electron, its 4 nearest S (at first 2.24 to 2.41 Å away) move about 0.05 Å inwards, and its 2 nearest Cu (at first 2.56 Å away) move about 0.1 Å inwards. At a charge of +1, its 4 nearest S (at first 2.24 to 2.41 Å away) move about 0.05 Å inwards, and its 2 nearest Cu (at first 2.56 Å away) move about 0.1 Å inwards.", "The following capture's numbers are only for information, and aren't settled, since its level may in truth be shallow. At a charge of 0 the defect can capture an electron from the conduction-band bottom, which frees 0.62 eV. The atoms then move, by 1.4 amu^½ Å in mass-weighted distance, and give 0.22 eV to phonons, so the emission peaks at 0.40 eV. Of that relaxation, 0.13 eV is the correction for the cell's size, mostly for the ions' polarisation beyond it. The motion and its forces are only those within the cell. By the forces that set off that motion, the phonons' mean energy is 29 meV, and so the Huang–Rhys factor is 7.5. That makes the band 0.19 eV wide at half its height in the cold, and 0.26 eV at 300 K. The two states' parabolas cross 0.19 eV up, which is the classical barrier to capture without light. Any error in HSE06's gap passes into these energies.", "Not every starting structure settled in the search for a distortion that traps a hole at a charge of −1, so a lower state at a charge of 0 may have been missed.", "These further numbers aren't settled. At a charge of 0 the search for a trapped hole found one that is bound by 0.15 eV, but its level reached the gap's other edge, where this method can't follow it. The distortion that traps the hole costs 0.26 eV, so that its light would peak at 0.54 eV.", "The energy at a charge of +1 turns on whether one of its orbitals shifts with a band edge from r²SCAN to HSE06, so neither that nor its levels are settled. Whether a charge more positive than 0 is stable isn't known, since that turns on an energy that this method can't give.", "These numbers aren't settled, and are only for information. With the Fermi level at the valence-band top, the formation energy came out at −0.01 eV at a charge of +1. Counted from the valence-band top, the runs put the level (+1/0) at 0.22 eV.", "With the Fermi level less than 0.41 eV below the conduction-band bottom its energy is below zero, so it would form until it had pushed the Fermi level back.", "The depth of the level (0/−1) is nearly all the valence-band top's move to HSE06's and the size correction, so it may in truth be shallow."], "on_the_method": {"known_error": "This sort of defect wasn't checked systematically, but donors' levels deeper than 0.1 eV were 0.4 eV from measured ones on average, and anion vacancies' 0.6 eV; formation energies were 0.5 eV off for Schottky and Frenkel pairs, nearly all in halides, and a like calculation of neutral oxygen vacancies was 0.8 eV off."}}, "run_times": {"this_property": ["Our DFT code, r²SCAN single point (24 atoms, 20 k-points): 12 s on 4 vCPUs (AMD EPYC).", "Our DFT code, HSE06 single point with band energies, 2 runs (24 atoms, 48 k-points): 2.6 min (bands at 1 k-point) and 3.3 min (bands at 5 k-points) on 32 vCPUs (AMD EPYC).", "Our DFT code, HSE06 single point (24 atoms, 48 k-points): 2.5 min on 32 vCPUs (AMD EPYC).", "Our DFT code, r²SCAN single point with band energies (24 atoms, 48 k-points, bands at 4 k-points): 13 s on 4 vCPUs (AMD EPYC).", "Our DFT code, r²SCAN DFPT permittivity and Born charges with their ground state (24 atoms, 24 k-points): 6.5 min on 16 vCPUs (AMD EPYC).", "Our DFT code, r²SCAN DFPT Γ-point phonons with their ground state (24 atoms, 24 k-points): 51 min on 16 vCPUs (AMD EPYC).", "pydefect, finite-size charge corrections, 11 runs: 2 to 4 s each on 4 vCPUs, summing to 36 s.", "Its runs, timed or not, include those on the perfect crystal, and any on an element, but not those behind its hull of competing phases."]}}